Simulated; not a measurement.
{"series": "S, at the vacancy that O208 leaves in a stack of SiO₂ on Si(001) (model 3), and in stacks of the same bonding, by the channel's share of Ge", "what_changes": "the channel's share of Ge", "about": "These values are gathered from the members' own records, and the series may have further members that aren't given here. A pair of members is compared in the methods that have both. The methods disagree on it if two put it in opposite orders, each by more than any stated margin, and it's otherwise too close to tell if one is within that margin. Signs are counted likewise. A percentage is null where the mean size is within the margin. Agreement between methods doesn't show that they're right.", "quantities": [{"quantity": "the binding energy against the free atoms or radicals, in eV, with the Fermi level at mid-gap in the material that each member names", "methods_and_checks": [{"for": ["25%: a vacancy of O, with Si₀.₇₅Ge₀.₂₅"], "about": "Plane-wave PAW DFT, with waves that fade out about a cutoff of 510 eV and end at 561, the one k-point (¼, ¼, ¼) and 0.01 eV of Gaussian smearing. The meta-GGA r²SCAN and the screened hybrid HSE06 each relaxed all the atoms, at a fixed lattice. The learned potential PET-MAD proposed the forms. Each defect is in its lowest held charge, and a group such as OH is whole unless a note says otherwise. A layer's band edges are calculated apart, in the same functional on a k-mesh, and lined up by the potential at its inner atoms. They are the bulk material's, and lack a thin layer's confinement, though a monolayer's are those of the lone sheet. A crystal's have r²SCAN's shift from spin–orbit coupling, which nothing else has, and a glass's lie in the tails of its bands. Against 10 measured activation energies of H₂'s reaction with dangling bonds and of the H's loss, with zero-point terms, HSE06 was 0.35 eV off on average (16% of their size). That missed our marks, but beat predicting no change between like cases. The others' mean misses were: HISS 0.36 eV (17%), r²SCAN 0.39 eV (18%). At the Si and Ge of a channel, its barriers counted from H₂ in the gas were on average 0.33 eV too low (21%), and its energies to free an H atom 0.48 eV too high (18%). Some of the measured barriers count from H₂ dissolved in the oxide, which could move that first error by 0.1 eV (6%) either way. Those are all in Si, SiGe, SiC or SiO₂, and no other material's, passivant's or step's energy was checked. r²SCAN's anharmonic X–H stretches were on average 2.6% from 12 measured ones, some of them on free surfaces. That failed our check, as it did no better between like cases than predicting no change. Against 10 measured levels of dangling bonds at Si and SiC under SiO₂, HSE06 was 0.58 eV off on average (28% of the gap). That failed our check, as it did no better between like cases than predicting no change. On Si its +1/0 levels were on average 0.31 eV too low (28%), and its 0/−1 levels 0.13 eV too high (12%). On SiC those of a C adatom over a second-layer C, which may not be the measured centre, were 2.01 eV too high (62%). Against 46 measured levels of main-group defects in bulk crystals, placed in the middle of such stacks' channels, HSE06 gave a value for 43, and was 0.13 eV off on average (7% of the gap). That missed our marks, but beat predicting no change between like cases. Against 24 measured levels of transition metals placed likewise, HSE06 was 0.18 eV off on average (13% of the gap). That passed our check. Against 9 measured levels in insulators, which are less surely assigned, HSE06 gave a value for 7, and was 0.54 eV off on average (8% of the insulator's calculated gap), mostly too low. That missed our marks, but beat predicting no change between like cases. Against 36 measured valence offsets at insulators, HSE06 was 0.73 eV off on average (36% of their size), mostly too low. That missed our marks, but beat predicting no change between like cases. HSE06's isotropic hyperfine couplings were a median of 22% from 9 measured ones. That missed our marks, but beat predicting no change between like cases. On SiO₂ on strained Si₀.₇₅Ge₀.₂₅(001): The disorder of so small a cell leaves a built-in field of about 0.5 V/nm in the film, in HSE06, which shifts its levels with depth. The alloy's order has two planes of pure Si and two of half Ge in turn, which a trend with depth will follow. The three planes beside interface 2 have no Ge."}, {"for": ["50%: a vacancy of O, with Si₀.₅Ge₀.₅"], "about": "Plane-wave PAW DFT, with waves that fade out about a cutoff of 510 eV and end at 561, the one k-point (¼, ¼, ¼) and 0.01 eV of Gaussian smearing. The meta-GGA r²SCAN and the screened hybrid HSE06 each relaxed all the atoms, at a fixed lattice. The learned potential PET-MAD proposed the forms. Each defect is in its lowest held charge, and a group such as OH is whole unless a note says otherwise. A layer's band edges are calculated apart, in the same functional on a k-mesh, and lined up by the potential at its inner atoms. They are the bulk material's, and lack a thin layer's confinement, though a monolayer's are those of the lone sheet. A crystal's have r²SCAN's shift from spin–orbit coupling, which nothing else has, and a glass's lie in the tails of its bands. Against 10 measured activation energies of H₂'s reaction with dangling bonds and of the H's loss, with zero-point terms, HSE06 was 0.35 eV off on average (16% of their size). That missed our marks, but beat predicting no change between like cases. The others' mean misses were: HISS 0.36 eV (17%), r²SCAN 0.39 eV (18%). At the Si and Ge of a channel, its barriers counted from H₂ in the gas were on average 0.33 eV too low (21%), and its energies to free an H atom 0.48 eV too high (18%). Some of the measured barriers count from H₂ dissolved in the oxide, which could move that first error by 0.1 eV (6%) either way. Those are all in Si, SiGe, SiC or SiO₂, and no other material's, passivant's or step's energy was checked. r²SCAN's anharmonic X–H stretches were on average 2.6% from 12 measured ones, some of them on free surfaces. That failed our check, as it did no better between like cases than predicting no change. Against 10 measured levels of dangling bonds at Si and SiC under SiO₂, HSE06 was 0.58 eV off on average (28% of the gap). That failed our check, as it did no better between like cases than predicting no change. On Si its +1/0 levels were on average 0.31 eV too low (28%), and its 0/−1 levels 0.13 eV too high (12%). On SiC those of a C adatom over a second-layer C, which may not be the measured centre, were 2.01 eV too high (62%). Against 46 measured levels of main-group defects in bulk crystals, placed in the middle of such stacks' channels, HSE06 gave a value for 43, and was 0.13 eV off on average (7% of the gap). That missed our marks, but beat predicting no change between like cases. Against 24 measured levels of transition metals placed likewise, HSE06 was 0.18 eV off on average (13% of the gap). That passed our check. Against 9 measured levels in insulators, which are less surely assigned, HSE06 gave a value for 7, and was 0.54 eV off on average (8% of the insulator's calculated gap), mostly too low. That missed our marks, but beat predicting no change between like cases. Against 36 measured valence offsets at insulators, HSE06 was 0.73 eV off on average (36% of their size), mostly too low. That missed our marks, but beat predicting no change between like cases. HSE06's isotropic hyperfine couplings were a median of 22% from 9 measured ones. That missed our marks, but beat predicting no change between like cases. For SiO₂ on strained Si₀.₅Ge₀.₅(001), the HSE06 barrier for electrons from Si₀.₅Ge₀.₅ into amorphous SiO₂, as a mean over its interfaces, is 0.70 eV (23%) under one laboratory's measurement. On SiO₂ on strained Si₀.₅Ge₀.₅(001): The disorder of so small a cell leaves a built-in field of about 0.5 V/nm in the film, in HSE06, which shifts its levels with depth."}], "members": [{"member": "25%: a vacancy of O, with Si₀.₇₅Ge₀.₂₅", "HSE06": 4.69, "HISS": 4.84, "r²SCAN": 4.89}, {"member": "50%: a vacancy of O, with Si₀.₅Ge₀.₅", "HSE06": 4.73, "HISS": 4.89, "r²SCAN": 4.92}], "agreement": {"margin": 0.05, "all methods": {"on_each_member's_sign": {"agree": 2, "disagree": 0}, "on_each_pair's_order": {"agree": 0, "disagree": 0, "too_close_to_tell": 1}}, "HISS against HSE06": {"on_each_member's_sign": {"agree": 2, "disagree": 0}, "on_each_pair's_order": {"agree": 0, "disagree": 0, "too_close_to_tell": 1}, "mean_difference": 0.155, "mean_absolute_difference_as_percent_of_the_mean_size": 3.3, "mean_absolute_difference_in_changes_between_members_as_percent_of_their_mean_size": null}, "r²SCAN against HSE06": {"on_each_member's_sign": {"agree": 2, "disagree": 0}, "on_each_pair's_order": {"agree": 0, "disagree": 0, "too_close_to_tell": 1}, "mean_difference": 0.195, "mean_absolute_difference_as_percent_of_the_mean_size": 4.1, "mean_absolute_difference_in_changes_between_members_as_percent_of_their_mean_size": null}}}, {"quantity": "the energy that passivation takes up, in eV, with atoms exchanged with their elements and the Fermi level at mid-gap in the material that each member names", "methods_and_checks": [{"for": ["25%: a vacancy of O, with Si₀.₇₅Ge₀.₂₅"], "about": "Plane-wave PAW DFT, with waves that fade out about a cutoff of 510 eV and end at 561, the one k-point (¼, ¼, ¼) and 0.01 eV of Gaussian smearing. The meta-GGA r²SCAN and the screened hybrid HSE06 each relaxed all the atoms, at a fixed lattice. The learned potential PET-MAD proposed the forms. Each defect is in its lowest held charge, and a group such as OH is whole unless a note says otherwise. A layer's band edges are calculated apart, in the same functional on a k-mesh, and lined up by the potential at its inner atoms. They are the bulk material's, and lack a thin layer's confinement, though a monolayer's are those of the lone sheet. A crystal's have r²SCAN's shift from spin–orbit coupling, which nothing else has, and a glass's lie in the tails of its bands. Against 10 measured activation energies of H₂'s reaction with dangling bonds and of the H's loss, with zero-point terms, HSE06 was 0.35 eV off on average (16% of their size). That missed our marks, but beat predicting no change between like cases. The others' mean misses were: HISS 0.36 eV (17%), r²SCAN 0.39 eV (18%). At the Si and Ge of a channel, its barriers counted from H₂ in the gas were on average 0.33 eV too low (21%), and its energies to free an H atom 0.48 eV too high (18%). Some of the measured barriers count from H₂ dissolved in the oxide, which could move that first error by 0.1 eV (6%) either way. Those are all in Si, SiGe, SiC or SiO₂, and no other material's, passivant's or step's energy was checked. r²SCAN's anharmonic X–H stretches were on average 2.6% from 12 measured ones, some of them on free surfaces. That failed our check, as it did no better between like cases than predicting no change. Against 10 measured levels of dangling bonds at Si and SiC under SiO₂, HSE06 was 0.58 eV off on average (28% of the gap). That failed our check, as it did no better between like cases than predicting no change. On Si its +1/0 levels were on average 0.31 eV too low (28%), and its 0/−1 levels 0.13 eV too high (12%). On SiC those of a C adatom over a second-layer C, which may not be the measured centre, were 2.01 eV too high (62%). Against 46 measured levels of main-group defects in bulk crystals, placed in the middle of such stacks' channels, HSE06 gave a value for 43, and was 0.13 eV off on average (7% of the gap). That missed our marks, but beat predicting no change between like cases. Against 24 measured levels of transition metals placed likewise, HSE06 was 0.18 eV off on average (13% of the gap). That passed our check. Against 9 measured levels in insulators, which are less surely assigned, HSE06 gave a value for 7, and was 0.54 eV off on average (8% of the insulator's calculated gap), mostly too low. That missed our marks, but beat predicting no change between like cases. Against 36 measured valence offsets at insulators, HSE06 was 0.73 eV off on average (36% of their size), mostly too low. That missed our marks, but beat predicting no change between like cases. HSE06's isotropic hyperfine couplings were a median of 22% from 9 measured ones. That missed our marks, but beat predicting no change between like cases. On SiO₂ on strained Si₀.₇₅Ge₀.₂₅(001): The disorder of so small a cell leaves a built-in field of about 0.5 V/nm in the film, in HSE06, which shifts its levels with depth. The alloy's order has two planes of pure Si and two of half Ge in turn, which a trend with depth will follow. The three planes beside interface 2 have no Ge."}, {"for": ["50%: a vacancy of O, with Si₀.₅Ge₀.₅"], "about": "Plane-wave PAW DFT, with waves that fade out about a cutoff of 510 eV and end at 561, the one k-point (¼, ¼, ¼) and 0.01 eV of Gaussian smearing. The meta-GGA r²SCAN and the screened hybrid HSE06 each relaxed all the atoms, at a fixed lattice. The learned potential PET-MAD proposed the forms. Each defect is in its lowest held charge, and a group such as OH is whole unless a note says otherwise. A layer's band edges are calculated apart, in the same functional on a k-mesh, and lined up by the potential at its inner atoms. They are the bulk material's, and lack a thin layer's confinement, though a monolayer's are those of the lone sheet. A crystal's have r²SCAN's shift from spin–orbit coupling, which nothing else has, and a glass's lie in the tails of its bands. Against 10 measured activation energies of H₂'s reaction with dangling bonds and of the H's loss, with zero-point terms, HSE06 was 0.35 eV off on average (16% of their size). That missed our marks, but beat predicting no change between like cases. The others' mean misses were: HISS 0.36 eV (17%), r²SCAN 0.39 eV (18%). At the Si and Ge of a channel, its barriers counted from H₂ in the gas were on average 0.33 eV too low (21%), and its energies to free an H atom 0.48 eV too high (18%). Some of the measured barriers count from H₂ dissolved in the oxide, which could move that first error by 0.1 eV (6%) either way. Those are all in Si, SiGe, SiC or SiO₂, and no other material's, passivant's or step's energy was checked. r²SCAN's anharmonic X–H stretches were on average 2.6% from 12 measured ones, some of them on free surfaces. That failed our check, as it did no better between like cases than predicting no change. Against 10 measured levels of dangling bonds at Si and SiC under SiO₂, HSE06 was 0.58 eV off on average (28% of the gap). That failed our check, as it did no better between like cases than predicting no change. On Si its +1/0 levels were on average 0.31 eV too low (28%), and its 0/−1 levels 0.13 eV too high (12%). On SiC those of a C adatom over a second-layer C, which may not be the measured centre, were 2.01 eV too high (62%). Against 46 measured levels of main-group defects in bulk crystals, placed in the middle of such stacks' channels, HSE06 gave a value for 43, and was 0.13 eV off on average (7% of the gap). That missed our marks, but beat predicting no change between like cases. Against 24 measured levels of transition metals placed likewise, HSE06 was 0.18 eV off on average (13% of the gap). That passed our check. Against 9 measured levels in insulators, which are less surely assigned, HSE06 gave a value for 7, and was 0.54 eV off on average (8% of the insulator's calculated gap), mostly too low. That missed our marks, but beat predicting no change between like cases. Against 36 measured valence offsets at insulators, HSE06 was 0.73 eV off on average (36% of their size), mostly too low. That missed our marks, but beat predicting no change between like cases. HSE06's isotropic hyperfine couplings were a median of 22% from 9 measured ones. That missed our marks, but beat predicting no change between like cases. For SiO₂ on strained Si₀.₅Ge₀.₅(001), the HSE06 barrier for electrons from Si₀.₅Ge₀.₅ into amorphous SiO₂, as a mean over its interfaces, is 0.70 eV (23%) under one laboratory's measurement. On SiO₂ on strained Si₀.₅Ge₀.₅(001): The disorder of so small a cell leaves a built-in field of about 0.5 V/nm in the film, in HSE06, which shifts its levels with depth."}], "members": [{"member": "25%: a vacancy of O, with Si₀.₇₅Ge₀.₂₅", "HSE06": -1.84, "HISS": -2.15, "r²SCAN": -1.94}, {"member": "50%: a vacancy of O, with Si₀.₅Ge₀.₅", "HSE06": -1.88, "HISS": -2.2, "r²SCAN": -1.98}], "agreement": {"margin": 0.05, "all methods": {"on_each_member's_sign": {"agree": 2, "disagree": 0}, "on_each_pair's_order": {"agree": 0, "disagree": 0, "too_close_to_tell": 1}}, "HISS against HSE06": {"on_each_member's_sign": {"agree": 2, "disagree": 0}, "on_each_pair's_order": {"agree": 0, "disagree": 0, "too_close_to_tell": 1}, "mean_difference": -0.315, "mean_absolute_difference_as_percent_of_the_mean_size": 16.9, "mean_absolute_difference_in_changes_between_members_as_percent_of_their_mean_size": null}, "r²SCAN against HSE06": {"on_each_member's_sign": {"agree": 2, "disagree": 0}, "on_each_pair's_order": {"agree": 0, "disagree": 0, "too_close_to_tell": 1}, "mean_difference": -0.1, "mean_absolute_difference_as_percent_of_the_mean_size": 5.4, "mean_absolute_difference_in_changes_between_members_as_percent_of_their_mean_size": null}}}]}